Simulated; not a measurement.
{"series": "X• + H₂ → X–H + H (X is the site's own atom), at the dangling bond that H113 leaves in a stack of SiO₂ on Si(001) (model 3), and in stacks of the same bonding, by the stack's biaxial strain", "what_changes": "the stack's biaxial strain", "about": "These values are gathered from the members' own records, and the series may have further members that aren't given here. A pair of members is compared in the methods that have both. The methods disagree on it if two put it in opposite orders, each by more than any stated margin, and it's otherwise too close to tell if one is within that margin. Signs are counted likewise. A percentage is null where the mean size is within the margin. Agreement between methods doesn't show that they're right.", "quantities": [{"quantity": "the barrier from the start, in eV", "methods_and_checks": [{"for": ["-1.5%: a dangling bond on Si, backed by three O, with Si"], "about": "Plane-wave PAW DFT, with waves that fade out about a cutoff of 510 eV and end at 561, the one k-point (¼, ¼, ¼) and 0.01 eV of Gaussian smearing. A learned potential proposed each route, and r²SCAN and HSE06 each relaxed its ends and its elastic band, unless a member's note says otherwise. The other hybrids are single points on HSE06's path, and the other functionals on r²SCAN's. Each member has its own lowest route, so the partner atoms can differ, as well as what the series changes. A route has a start and an end. Each is this route's own local minimum, with the reactants or the products side by side, and their lowest form can lie well under it. A site alone was relaxed once from the clean stack's structure, with no search for lower forms. Against 10 measured activation energies of H₂'s reaction with dangling bonds and of the H's loss, with zero-point terms, HSE06 was 0.35 eV off on average (16% of their size). That missed our marks, but beat predicting no change between like cases. The others' mean misses were: HISS 0.36 eV (17%), r²SCAN 0.39 eV (18%). At the Si and Ge of a channel, its barriers counted from H₂ in the gas were on average 0.33 eV too low (21%), and its energies to free an H atom 0.48 eV too high (18%). Some of the measured barriers count from H₂ dissolved in the oxide, which could move that first error by 0.1 eV (6%) either way. Those are all in Si, SiGe, SiC or SiO₂, and no other material's, passivant's or step's energy was checked. On SiO₂ on squeezed Si(001): The disorder of so small a cell leaves a built-in field of about 0.5 V/nm in the film, in HSE06, which shifts its levels with depth."}, {"for": ["0%: a dangling bond on Si, backed by three O, with Si"], "about": "Plane-wave PAW DFT, with waves that fade out about a cutoff of 510 eV and end at 561, the one k-point (¼, ¼, ¼) and 0.01 eV of Gaussian smearing. A learned potential proposed each route, and r²SCAN and HSE06 each relaxed its ends and its elastic band, unless a member's note says otherwise. The other hybrids are single points on HSE06's path, and the other functionals on r²SCAN's. Each member has its own lowest route, so the partner atoms can differ, as well as what the series changes. A route has a start and an end. Each is this route's own local minimum, with the reactants or the products side by side, and their lowest form can lie well under it. A site alone was relaxed once from the clean stack's structure, with no search for lower forms. Against 10 measured activation energies of H₂'s reaction with dangling bonds and of the H's loss, with zero-point terms, HSE06 was 0.35 eV off on average (16% of their size). That missed our marks, but beat predicting no change between like cases. The others' mean misses were: HISS 0.36 eV (17%), r²SCAN 0.39 eV (18%). At the Si and Ge of a channel, its barriers counted from H₂ in the gas were on average 0.33 eV too low (21%), and its energies to free an H atom 0.48 eV too high (18%). Some of the measured barriers count from H₂ dissolved in the oxide, which could move that first error by 0.1 eV (6%) either way. Those are all in Si, SiGe, SiC or SiO₂, and no other material's, passivant's or step's energy was checked. On SiO₂ on Si(001) (model 3): The disorder of so small a cell leaves a built-in field of about 0.5 V/nm in the film, in HSE06, which shifts its levels with depth."}, {"for": ["+1.5%: a dangling bond on Si, backed by three O, with Si"], "about": "Plane-wave PAW DFT, with waves that fade out about a cutoff of 510 eV and end at 561, the one k-point (¼, ¼, ¼) and 0.01 eV of Gaussian smearing. A learned potential proposed each route, and r²SCAN and HSE06 each relaxed its ends and its elastic band, unless a member's note says otherwise. The other hybrids are single points on HSE06's path, and the other functionals on r²SCAN's. Each member has its own lowest route, so the partner atoms can differ, as well as what the series changes. A route has a start and an end. Each is this route's own local minimum, with the reactants or the products side by side, and their lowest form can lie well under it. A site alone was relaxed once from the clean stack's structure, with no search for lower forms. Against 10 measured activation energies of H₂'s reaction with dangling bonds and of the H's loss, with zero-point terms, HSE06 was 0.35 eV off on average (16% of their size). That missed our marks, but beat predicting no change between like cases. The others' mean misses were: HISS 0.36 eV (17%), r²SCAN 0.39 eV (18%). At the Si and Ge of a channel, its barriers counted from H₂ in the gas were on average 0.33 eV too low (21%), and its energies to free an H atom 0.48 eV too high (18%). Some of the measured barriers count from H₂ dissolved in the oxide, which could move that first error by 0.1 eV (6%) either way. Those are all in Si, SiGe, SiC or SiO₂, and no other material's, passivant's or step's energy was checked. On SiO₂ on stretched Si(001): The disorder of so small a cell leaves a built-in field of about 0.5 V/nm in the film, in HSE06, which shifts its levels with depth."}], "members": [{"member": "-1.5%: a dangling bond on Si, backed by three O, with Si", "note": "In HSE06 the program warned that an end may lie above its minimum, which would make the barrier from it too low.", "HSE06": 0.46, "HISS": 0.48, "LC-ωPBE": 0.52, "r²SCAN": 0.46, "r²SCAN+rVV10": 0.46, "RPBE": 0.55}, {"member": "0%: a dangling bond on Si, backed by three O, with Si", "HSE06": 0.46, "HISS": 0.47, "LC-ωPBE": 0.52, "r²SCAN": 0.46, "r²SCAN+rVV10": 0.47, "RPBE": 0.55}, {"member": "+1.5%: a dangling bond on Si, backed by three O, with Si", "HSE06": 0.47, "HISS": 0.48, "LC-ωPBE": 0.52, "r²SCAN": 0.47, "r²SCAN+rVV10": 0.48, "RPBE": 0.55}], "agreement": {"margin": 0.05, "all methods": {"on_each_member's_sign": {"agree": 3, "disagree": 0}, "on_each_pair's_order": {"agree": 0, "disagree": 0, "too_close_to_tell": 3}}, "HISS against HSE06": {"on_each_member's_sign": {"agree": 3, "disagree": 0}, "on_each_pair's_order": {"agree": 0, "disagree": 0, "too_close_to_tell": 3}, "mean_difference": 0.0133, "mean_absolute_difference_as_percent_of_the_mean_size": 2.9, "mean_absolute_difference_in_changes_between_members_as_percent_of_their_mean_size": null}, "LC-ωPBE against HSE06": {"on_each_member's_sign": {"agree": 3, "disagree": 0}, "on_each_pair's_order": {"agree": 0, "disagree": 0, "too_close_to_tell": 3}, "mean_difference": 0.0567, "mean_absolute_difference_as_percent_of_the_mean_size": 12.2, "mean_absolute_difference_in_changes_between_members_as_percent_of_their_mean_size": null}, "r²SCAN against HSE06": {"on_each_member's_sign": {"agree": 3, "disagree": 0}, "on_each_pair's_order": {"agree": 0, "disagree": 0, "too_close_to_tell": 3}, "mean_difference": 0.0, "mean_absolute_difference_as_percent_of_the_mean_size": 0.0, "mean_absolute_difference_in_changes_between_members_as_percent_of_their_mean_size": null}, "r²SCAN+rVV10 against HSE06": {"on_each_member's_sign": {"agree": 3, "disagree": 0}, "on_each_pair's_order": {"agree": 0, "disagree": 0, "too_close_to_tell": 3}, "mean_difference": 0.00667, "mean_absolute_difference_as_percent_of_the_mean_size": 1.4, "mean_absolute_difference_in_changes_between_members_as_percent_of_their_mean_size": null}, "RPBE against HSE06": {"on_each_member's_sign": {"agree": 3, "disagree": 0}, "on_each_pair's_order": {"agree": 0, "disagree": 0, "too_close_to_tell": 3}, "mean_difference": 0.0867, "mean_absolute_difference_as_percent_of_the_mean_size": 18.7, "mean_absolute_difference_in_changes_between_members_as_percent_of_their_mean_size": null}}}, {"quantity": "the reverse barrier, in eV", "methods_and_checks": [{"for": ["-1.5%: a dangling bond on Si, backed by three O, with Si"], "about": "Plane-wave PAW DFT, with waves that fade out about a cutoff of 510 eV and end at 561, the one k-point (¼, ¼, ¼) and 0.01 eV of Gaussian smearing. A learned potential proposed each route, and r²SCAN and HSE06 each relaxed its ends and its elastic band, unless a member's note says otherwise. The other hybrids are single points on HSE06's path, and the other functionals on r²SCAN's. Each member has its own lowest route, so the partner atoms can differ, as well as what the series changes. A route has a start and an end. Each is this route's own local minimum, with the reactants or the products side by side, and their lowest form can lie well under it. A site alone was relaxed once from the clean stack's structure, with no search for lower forms. Against 10 measured activation energies of H₂'s reaction with dangling bonds and of the H's loss, with zero-point terms, HSE06 was 0.35 eV off on average (16% of their size). That missed our marks, but beat predicting no change between like cases. The others' mean misses were: HISS 0.36 eV (17%), r²SCAN 0.39 eV (18%). At the Si and Ge of a channel, its barriers counted from H₂ in the gas were on average 0.33 eV too low (21%), and its energies to free an H atom 0.48 eV too high (18%). Some of the measured barriers count from H₂ dissolved in the oxide, which could move that first error by 0.1 eV (6%) either way. Those are all in Si, SiGe, SiC or SiO₂, and no other material's, passivant's or step's energy was checked. On SiO₂ on squeezed Si(001): The disorder of so small a cell leaves a built-in field of about 0.5 V/nm in the film, in HSE06, which shifts its levels with depth."}, {"for": ["0%: a dangling bond on Si, backed by three O, with Si"], "about": "Plane-wave PAW DFT, with waves that fade out about a cutoff of 510 eV and end at 561, the one k-point (¼, ¼, ¼) and 0.01 eV of Gaussian smearing. A learned potential proposed each route, and r²SCAN and HSE06 each relaxed its ends and its elastic band, unless a member's note says otherwise. The other hybrids are single points on HSE06's path, and the other functionals on r²SCAN's. Each member has its own lowest route, so the partner atoms can differ, as well as what the series changes. A route has a start and an end. Each is this route's own local minimum, with the reactants or the products side by side, and their lowest form can lie well under it. A site alone was relaxed once from the clean stack's structure, with no search for lower forms. Against 10 measured activation energies of H₂'s reaction with dangling bonds and of the H's loss, with zero-point terms, HSE06 was 0.35 eV off on average (16% of their size). That missed our marks, but beat predicting no change between like cases. The others' mean misses were: HISS 0.36 eV (17%), r²SCAN 0.39 eV (18%). At the Si and Ge of a channel, its barriers counted from H₂ in the gas were on average 0.33 eV too low (21%), and its energies to free an H atom 0.48 eV too high (18%). Some of the measured barriers count from H₂ dissolved in the oxide, which could move that first error by 0.1 eV (6%) either way. Those are all in Si, SiGe, SiC or SiO₂, and no other material's, passivant's or step's energy was checked. On SiO₂ on Si(001) (model 3): The disorder of so small a cell leaves a built-in field of about 0.5 V/nm in the film, in HSE06, which shifts its levels with depth."}, {"for": ["+1.5%: a dangling bond on Si, backed by three O, with Si"], "about": "Plane-wave PAW DFT, with waves that fade out about a cutoff of 510 eV and end at 561, the one k-point (¼, ¼, ¼) and 0.01 eV of Gaussian smearing. A learned potential proposed each route, and r²SCAN and HSE06 each relaxed its ends and its elastic band, unless a member's note says otherwise. The other hybrids are single points on HSE06's path, and the other functionals on r²SCAN's. Each member has its own lowest route, so the partner atoms can differ, as well as what the series changes. A route has a start and an end. Each is this route's own local minimum, with the reactants or the products side by side, and their lowest form can lie well under it. A site alone was relaxed once from the clean stack's structure, with no search for lower forms. Against 10 measured activation energies of H₂'s reaction with dangling bonds and of the H's loss, with zero-point terms, HSE06 was 0.35 eV off on average (16% of their size). That missed our marks, but beat predicting no change between like cases. The others' mean misses were: HISS 0.36 eV (17%), r²SCAN 0.39 eV (18%). At the Si and Ge of a channel, its barriers counted from H₂ in the gas were on average 0.33 eV too low (21%), and its energies to free an H atom 0.48 eV too high (18%). Some of the measured barriers count from H₂ dissolved in the oxide, which could move that first error by 0.1 eV (6%) either way. Those are all in Si, SiGe, SiC or SiO₂, and no other material's, passivant's or step's energy was checked. On SiO₂ on stretched Si(001): The disorder of so small a cell leaves a built-in field of about 0.5 V/nm in the film, in HSE06, which shifts its levels with depth."}], "members": [{"member": "-1.5%: a dangling bond on Si, backed by three O, with Si", "note": "In HSE06 the program warned that an end may lie above its minimum, which would make the barrier from it too low.", "HSE06": 0.17, "HISS": 0.26, "LC-ωPBE": 0.28, "r²SCAN": 0.07, "r²SCAN+rVV10": 0.08, "RPBE": 0.0}, {"member": "0%: a dangling bond on Si, backed by three O, with Si", "HSE06": 0.16, "HISS": 0.25, "LC-ωPBE": 0.27, "r²SCAN": 0.07, "r²SCAN+rVV10": 0.08, "RPBE": 0.0}, {"member": "+1.5%: a dangling bond on Si, backed by three O, with Si", "HSE06": 0.15, "HISS": 0.24, "LC-ωPBE": 0.26, "r²SCAN": 0.07, "r²SCAN+rVV10": 0.08, "RPBE": 0.0}], "agreement": {"margin": 0.05, "all methods": {"on_each_member's_sign": {"agree": 0, "disagree": 0, "too_close_to_tell": 3}, "on_each_pair's_order": {"agree": 0, "disagree": 0, "too_close_to_tell": 3}}, "HISS against HSE06": {"on_each_member's_sign": {"agree": 3, "disagree": 0}, "on_each_pair's_order": {"agree": 0, "disagree": 0, "too_close_to_tell": 3}, "mean_difference": 0.09, "mean_absolute_difference_as_percent_of_the_mean_size": 56.3, "mean_absolute_difference_in_changes_between_members_as_percent_of_their_mean_size": null}, "LC-ωPBE against HSE06": {"on_each_member's_sign": {"agree": 3, "disagree": 0}, "on_each_pair's_order": {"agree": 0, "disagree": 0, "too_close_to_tell": 3}, "mean_difference": 0.11, "mean_absolute_difference_as_percent_of_the_mean_size": 68.8, "mean_absolute_difference_in_changes_between_members_as_percent_of_their_mean_size": null}, "r²SCAN against HSE06": {"on_each_member's_sign": {"agree": 3, "disagree": 0}, "on_each_pair's_order": {"agree": 0, "disagree": 0, "too_close_to_tell": 3}, "mean_difference": -0.09, "mean_absolute_difference_as_percent_of_the_mean_size": 56.3, "mean_absolute_difference_in_changes_between_members_as_percent_of_their_mean_size": null}, "r²SCAN+rVV10 against HSE06": {"on_each_member's_sign": {"agree": 3, "disagree": 0}, "on_each_pair's_order": {"agree": 0, "disagree": 0, "too_close_to_tell": 3}, "mean_difference": -0.08, "mean_absolute_difference_as_percent_of_the_mean_size": 50.0, "mean_absolute_difference_in_changes_between_members_as_percent_of_their_mean_size": null}, "RPBE against HSE06": {"on_each_member's_sign": {"agree": 0, "disagree": 0, "too_close_to_tell": 3}, "on_each_pair's_order": {"agree": 0, "disagree": 0, "too_close_to_tell": 3}, "mean_difference": -0.16, "mean_absolute_difference_as_percent_of_the_mean_size": 100.0, "mean_absolute_difference_in_changes_between_members_as_percent_of_their_mean_size": null}}}, {"quantity": "the reaction energy, in eV", "methods_and_checks": [{"for": ["-1.5%: a dangling bond on Si, backed by three O, with Si"], "about": "Plane-wave PAW DFT, with waves that fade out about a cutoff of 510 eV and end at 561, the one k-point (¼, ¼, ¼) and 0.01 eV of Gaussian smearing. A learned potential proposed each route, and r²SCAN and HSE06 each relaxed its ends and its elastic band, unless a member's note says otherwise. The other hybrids are single points on HSE06's path, and the other functionals on r²SCAN's. Each member has its own lowest route, so the partner atoms can differ, as well as what the series changes. A route has a start and an end. Each is this route's own local minimum, with the reactants or the products side by side, and their lowest form can lie well under it. A site alone was relaxed once from the clean stack's structure, with no search for lower forms. Against 10 measured activation energies of H₂'s reaction with dangling bonds and of the H's loss, with zero-point terms, HSE06 was 0.35 eV off on average (16% of their size). That missed our marks, but beat predicting no change between like cases. The others' mean misses were: HISS 0.36 eV (17%), r²SCAN 0.39 eV (18%). At the Si and Ge of a channel, its barriers counted from H₂ in the gas were on average 0.33 eV too low (21%), and its energies to free an H atom 0.48 eV too high (18%). Some of the measured barriers count from H₂ dissolved in the oxide, which could move that first error by 0.1 eV (6%) either way. Those are all in Si, SiGe, SiC or SiO₂, and no other material's, passivant's or step's energy was checked. On SiO₂ on squeezed Si(001): The disorder of so small a cell leaves a built-in field of about 0.5 V/nm in the film, in HSE06, which shifts its levels with depth."}, {"for": ["0%: a dangling bond on Si, backed by three O, with Si"], "about": "Plane-wave PAW DFT, with waves that fade out about a cutoff of 510 eV and end at 561, the one k-point (¼, ¼, ¼) and 0.01 eV of Gaussian smearing. A learned potential proposed each route, and r²SCAN and HSE06 each relaxed its ends and its elastic band, unless a member's note says otherwise. The other hybrids are single points on HSE06's path, and the other functionals on r²SCAN's. Each member has its own lowest route, so the partner atoms can differ, as well as what the series changes. A route has a start and an end. Each is this route's own local minimum, with the reactants or the products side by side, and their lowest form can lie well under it. A site alone was relaxed once from the clean stack's structure, with no search for lower forms. Against 10 measured activation energies of H₂'s reaction with dangling bonds and of the H's loss, with zero-point terms, HSE06 was 0.35 eV off on average (16% of their size). That missed our marks, but beat predicting no change between like cases. The others' mean misses were: HISS 0.36 eV (17%), r²SCAN 0.39 eV (18%). At the Si and Ge of a channel, its barriers counted from H₂ in the gas were on average 0.33 eV too low (21%), and its energies to free an H atom 0.48 eV too high (18%). Some of the measured barriers count from H₂ dissolved in the oxide, which could move that first error by 0.1 eV (6%) either way. Those are all in Si, SiGe, SiC or SiO₂, and no other material's, passivant's or step's energy was checked. On SiO₂ on Si(001) (model 3): The disorder of so small a cell leaves a built-in field of about 0.5 V/nm in the film, in HSE06, which shifts its levels with depth."}, {"for": ["+1.5%: a dangling bond on Si, backed by three O, with Si"], "about": "Plane-wave PAW DFT, with waves that fade out about a cutoff of 510 eV and end at 561, the one k-point (¼, ¼, ¼) and 0.01 eV of Gaussian smearing. A learned potential proposed each route, and r²SCAN and HSE06 each relaxed its ends and its elastic band, unless a member's note says otherwise. The other hybrids are single points on HSE06's path, and the other functionals on r²SCAN's. Each member has its own lowest route, so the partner atoms can differ, as well as what the series changes. A route has a start and an end. Each is this route's own local minimum, with the reactants or the products side by side, and their lowest form can lie well under it. A site alone was relaxed once from the clean stack's structure, with no search for lower forms. Against 10 measured activation energies of H₂'s reaction with dangling bonds and of the H's loss, with zero-point terms, HSE06 was 0.35 eV off on average (16% of their size). That missed our marks, but beat predicting no change between like cases. The others' mean misses were: HISS 0.36 eV (17%), r²SCAN 0.39 eV (18%). At the Si and Ge of a channel, its barriers counted from H₂ in the gas were on average 0.33 eV too low (21%), and its energies to free an H atom 0.48 eV too high (18%). Some of the measured barriers count from H₂ dissolved in the oxide, which could move that first error by 0.1 eV (6%) either way. Those are all in Si, SiGe, SiC or SiO₂, and no other material's, passivant's or step's energy was checked. On SiO₂ on stretched Si(001): The disorder of so small a cell leaves a built-in field of about 0.5 V/nm in the film, in HSE06, which shifts its levels with depth."}], "members": [{"member": "-1.5%: a dangling bond on Si, backed by three O, with Si", "note": "In HSE06 the program warned that an end may lie above its minimum, which would make the barrier from it too low.", "HSE06": 0.3, "HISS": 0.22, "LC-ωPBE": 0.25, "r²SCAN": 0.38, "r²SCAN+rVV10": 0.38, "RPBE": 0.55}, {"member": "0%: a dangling bond on Si, backed by three O, with Si", "HSE06": 0.3, "HISS": 0.23, "LC-ωPBE": 0.25, "r²SCAN": 0.39, "r²SCAN+rVV10": 0.39, "RPBE": 0.55}, {"member": "+1.5%: a dangling bond on Si, backed by three O, with Si", "HSE06": 0.32, "HISS": 0.24, "LC-ωPBE": 0.26, "r²SCAN": 0.4, "r²SCAN+rVV10": 0.4, "RPBE": 0.55}], "agreement": {"margin": 0.05, "all methods": {"on_each_member's_sign": {"agree": 3, "disagree": 0}, "on_each_pair's_order": {"agree": 0, "disagree": 0, "too_close_to_tell": 3}}, "HISS against HSE06": {"on_each_member's_sign": {"agree": 3, "disagree": 0}, "on_each_pair's_order": {"agree": 0, "disagree": 0, "too_close_to_tell": 3}, "mean_difference": -0.0767, "mean_absolute_difference_as_percent_of_the_mean_size": 25.0, "mean_absolute_difference_in_changes_between_members_as_percent_of_their_mean_size": null}, "LC-ωPBE against HSE06": {"on_each_member's_sign": {"agree": 3, "disagree": 0}, "on_each_pair's_order": {"agree": 0, "disagree": 0, "too_close_to_tell": 3}, "mean_difference": -0.0533, "mean_absolute_difference_as_percent_of_the_mean_size": 17.4, "mean_absolute_difference_in_changes_between_members_as_percent_of_their_mean_size": null}, "r²SCAN against HSE06": {"on_each_member's_sign": {"agree": 3, "disagree": 0}, "on_each_pair's_order": {"agree": 0, "disagree": 0, "too_close_to_tell": 3}, "mean_difference": 0.0833, "mean_absolute_difference_as_percent_of_the_mean_size": 27.2, "mean_absolute_difference_in_changes_between_members_as_percent_of_their_mean_size": null}, "r²SCAN+rVV10 against HSE06": {"on_each_member's_sign": {"agree": 3, "disagree": 0}, "on_each_pair's_order": {"agree": 0, "disagree": 0, "too_close_to_tell": 3}, "mean_difference": 0.0833, "mean_absolute_difference_as_percent_of_the_mean_size": 27.2, "mean_absolute_difference_in_changes_between_members_as_percent_of_their_mean_size": null}, "RPBE against HSE06": {"on_each_member's_sign": {"agree": 3, "disagree": 0}, "on_each_pair's_order": {"agree": 0, "disagree": 0, "too_close_to_tell": 3}, "mean_difference": 0.243, "mean_absolute_difference_as_percent_of_the_mean_size": 79.3, "mean_absolute_difference_in_changes_between_members_as_percent_of_their_mean_size": null}}}, {"quantity": "the top's height over the separated reactants, with the site neutral, any molecule in the gas and any carrier at the band edge of the material that each member names, in eV", "methods_and_checks": [{"for": ["-1.5%: a dangling bond on Si, backed by three O, with Si"], "about": "Plane-wave PAW DFT, with waves that fade out about a cutoff of 510 eV and end at 561, the one k-point (¼, ¼, ¼) and 0.01 eV of Gaussian smearing. A learned potential proposed each route, and r²SCAN and HSE06 each relaxed its ends and its elastic band, unless a member's note says otherwise. The other hybrids are single points on HSE06's path, and the other functionals on r²SCAN's. Each member has its own lowest route, so the partner atoms can differ, as well as what the series changes. A route has a start and an end. Each is this route's own local minimum, with the reactants or the products side by side, and their lowest form can lie well under it. A site alone was relaxed once from the clean stack's structure, with no search for lower forms. Against 10 measured activation energies of H₂'s reaction with dangling bonds and of the H's loss, with zero-point terms, HSE06 was 0.35 eV off on average (16% of their size). That missed our marks, but beat predicting no change between like cases. The others' mean misses were: HISS 0.36 eV (17%), r²SCAN 0.39 eV (18%). At the Si and Ge of a channel, its barriers counted from H₂ in the gas were on average 0.33 eV too low (21%), and its energies to free an H atom 0.48 eV too high (18%). Some of the measured barriers count from H₂ dissolved in the oxide, which could move that first error by 0.1 eV (6%) either way. Those are all in Si, SiGe, SiC or SiO₂, and no other material's, passivant's or step's energy was checked. On SiO₂ on squeezed Si(001): The disorder of so small a cell leaves a built-in field of about 0.5 V/nm in the film, in HSE06, which shifts its levels with depth."}, {"for": ["0%: a dangling bond on Si, backed by three O, with Si"], "about": "Plane-wave PAW DFT, with waves that fade out about a cutoff of 510 eV and end at 561, the one k-point (¼, ¼, ¼) and 0.01 eV of Gaussian smearing. A learned potential proposed each route, and r²SCAN and HSE06 each relaxed its ends and its elastic band, unless a member's note says otherwise. The other hybrids are single points on HSE06's path, and the other functionals on r²SCAN's. Each member has its own lowest route, so the partner atoms can differ, as well as what the series changes. A route has a start and an end. Each is this route's own local minimum, with the reactants or the products side by side, and their lowest form can lie well under it. A site alone was relaxed once from the clean stack's structure, with no search for lower forms. Against 10 measured activation energies of H₂'s reaction with dangling bonds and of the H's loss, with zero-point terms, HSE06 was 0.35 eV off on average (16% of their size). That missed our marks, but beat predicting no change between like cases. The others' mean misses were: HISS 0.36 eV (17%), r²SCAN 0.39 eV (18%). At the Si and Ge of a channel, its barriers counted from H₂ in the gas were on average 0.33 eV too low (21%), and its energies to free an H atom 0.48 eV too high (18%). Some of the measured barriers count from H₂ dissolved in the oxide, which could move that first error by 0.1 eV (6%) either way. Those are all in Si, SiGe, SiC or SiO₂, and no other material's, passivant's or step's energy was checked. On SiO₂ on Si(001) (model 3): The disorder of so small a cell leaves a built-in field of about 0.5 V/nm in the film, in HSE06, which shifts its levels with depth."}, {"for": ["+1.5%: a dangling bond on Si, backed by three O, with Si"], "about": "Plane-wave PAW DFT, with waves that fade out about a cutoff of 510 eV and end at 561, the one k-point (¼, ¼, ¼) and 0.01 eV of Gaussian smearing. A learned potential proposed each route, and r²SCAN and HSE06 each relaxed its ends and its elastic band, unless a member's note says otherwise. The other hybrids are single points on HSE06's path, and the other functionals on r²SCAN's. Each member has its own lowest route, so the partner atoms can differ, as well as what the series changes. A route has a start and an end. Each is this route's own local minimum, with the reactants or the products side by side, and their lowest form can lie well under it. A site alone was relaxed once from the clean stack's structure, with no search for lower forms. Against 10 measured activation energies of H₂'s reaction with dangling bonds and of the H's loss, with zero-point terms, HSE06 was 0.35 eV off on average (16% of their size). That missed our marks, but beat predicting no change between like cases. The others' mean misses were: HISS 0.36 eV (17%), r²SCAN 0.39 eV (18%). At the Si and Ge of a channel, its barriers counted from H₂ in the gas were on average 0.33 eV too low (21%), and its energies to free an H atom 0.48 eV too high (18%). Some of the measured barriers count from H₂ dissolved in the oxide, which could move that first error by 0.1 eV (6%) either way. Those are all in Si, SiGe, SiC or SiO₂, and no other material's, passivant's or step's energy was checked. On SiO₂ on stretched Si(001): The disorder of so small a cell leaves a built-in field of about 0.5 V/nm in the film, in HSE06, which shifts its levels with depth."}], "members": [{"member": "-1.5%: a dangling bond on Si, backed by three O, with Si", "note": "In HSE06 the program warned that an end may lie above its minimum, which would make the barrier from it too low.", "HSE06": 0.48, "HISS": 0.49, "LC-ωPBE": 0.56, "r²SCAN": 0.44, "r²SCAN+rVV10": 0.36, "RPBE": 0.66}, {"member": "0%: a dangling bond on Si, backed by three O, with Si", "HSE06": 0.48, "HISS": 0.48, "LC-ωPBE": 0.56, "r²SCAN": 0.44, "r²SCAN+rVV10": 0.37, "RPBE": 0.65}, {"member": "+1.5%: a dangling bond on Si, backed by three O, with Si", "HSE06": 0.48, "HISS": 0.48, "LC-ωPBE": 0.56, "r²SCAN": 0.45, "r²SCAN+rVV10": 0.38, "RPBE": 0.65}], "agreement": {"margin": 0.05, "all methods": {"on_each_member's_sign": {"agree": 3, "disagree": 0}, "on_each_pair's_order": {"agree": 0, "disagree": 0, "too_close_to_tell": 3}}, "HISS against HSE06": {"on_each_member's_sign": {"agree": 3, "disagree": 0}, "on_each_pair's_order": {"agree": 0, "disagree": 0, "too_close_to_tell": 3}, "mean_difference": 0.00333, "mean_absolute_difference_as_percent_of_the_mean_size": 0.7, "mean_absolute_difference_in_changes_between_members_as_percent_of_their_mean_size": null}, "LC-ωPBE against HSE06": {"on_each_member's_sign": {"agree": 3, "disagree": 0}, "on_each_pair's_order": {"agree": 0, "disagree": 0, "too_close_to_tell": 3}, "mean_difference": 0.08, "mean_absolute_difference_as_percent_of_the_mean_size": 16.7, "mean_absolute_difference_in_changes_between_members_as_percent_of_their_mean_size": null}, "r²SCAN against HSE06": {"on_each_member's_sign": {"agree": 3, "disagree": 0}, "on_each_pair's_order": {"agree": 0, "disagree": 0, "too_close_to_tell": 3}, "mean_difference": -0.0367, "mean_absolute_difference_as_percent_of_the_mean_size": 7.6, "mean_absolute_difference_in_changes_between_members_as_percent_of_their_mean_size": null}, "r²SCAN+rVV10 against HSE06": {"on_each_member's_sign": {"agree": 3, "disagree": 0}, "on_each_pair's_order": {"agree": 0, "disagree": 0, "too_close_to_tell": 3}, "mean_difference": -0.11, "mean_absolute_difference_as_percent_of_the_mean_size": 22.9, "mean_absolute_difference_in_changes_between_members_as_percent_of_their_mean_size": null}, "RPBE against HSE06": {"on_each_member's_sign": {"agree": 3, "disagree": 0}, "on_each_pair's_order": {"agree": 0, "disagree": 0, "too_close_to_tell": 3}, "mean_difference": 0.173, "mean_absolute_difference_as_percent_of_the_mean_size": 36.1, "mean_absolute_difference_in_changes_between_members_as_percent_of_their_mean_size": null}}}, {"quantity": "the reaction energy between the separated reactants and products, in eV", "methods_and_checks": [{"for": ["-1.5%: a dangling bond on Si, backed by three O, with Si"], "about": "Plane-wave PAW DFT, with waves that fade out about a cutoff of 510 eV and end at 561, the one k-point (¼, ¼, ¼) and 0.01 eV of Gaussian smearing. A learned potential proposed each route, and r²SCAN and HSE06 each relaxed its ends and its elastic band, unless a member's note says otherwise. The other hybrids are single points on HSE06's path, and the other functionals on r²SCAN's. Each member has its own lowest route, so the partner atoms can differ, as well as what the series changes. A route has a start and an end. Each is this route's own local minimum, with the reactants or the products side by side, and their lowest form can lie well under it. A site alone was relaxed once from the clean stack's structure, with no search for lower forms. Against 10 measured activation energies of H₂'s reaction with dangling bonds and of the H's loss, with zero-point terms, HSE06 was 0.35 eV off on average (16% of their size). That missed our marks, but beat predicting no change between like cases. The others' mean misses were: HISS 0.36 eV (17%), r²SCAN 0.39 eV (18%). At the Si and Ge of a channel, its barriers counted from H₂ in the gas were on average 0.33 eV too low (21%), and its energies to free an H atom 0.48 eV too high (18%). Some of the measured barriers count from H₂ dissolved in the oxide, which could move that first error by 0.1 eV (6%) either way. Those are all in Si, SiGe, SiC or SiO₂, and no other material's, passivant's or step's energy was checked. On SiO₂ on squeezed Si(001): The disorder of so small a cell leaves a built-in field of about 0.5 V/nm in the film, in HSE06, which shifts its levels with depth."}, {"for": ["0%: a dangling bond on Si, backed by three O, with Si"], "about": "Plane-wave PAW DFT, with waves that fade out about a cutoff of 510 eV and end at 561, the one k-point (¼, ¼, ¼) and 0.01 eV of Gaussian smearing. A learned potential proposed each route, and r²SCAN and HSE06 each relaxed its ends and its elastic band, unless a member's note says otherwise. The other hybrids are single points on HSE06's path, and the other functionals on r²SCAN's. Each member has its own lowest route, so the partner atoms can differ, as well as what the series changes. A route has a start and an end. Each is this route's own local minimum, with the reactants or the products side by side, and their lowest form can lie well under it. A site alone was relaxed once from the clean stack's structure, with no search for lower forms. Against 10 measured activation energies of H₂'s reaction with dangling bonds and of the H's loss, with zero-point terms, HSE06 was 0.35 eV off on average (16% of their size). That missed our marks, but beat predicting no change between like cases. The others' mean misses were: HISS 0.36 eV (17%), r²SCAN 0.39 eV (18%). At the Si and Ge of a channel, its barriers counted from H₂ in the gas were on average 0.33 eV too low (21%), and its energies to free an H atom 0.48 eV too high (18%). Some of the measured barriers count from H₂ dissolved in the oxide, which could move that first error by 0.1 eV (6%) either way. Those are all in Si, SiGe, SiC or SiO₂, and no other material's, passivant's or step's energy was checked. On SiO₂ on Si(001) (model 3): The disorder of so small a cell leaves a built-in field of about 0.5 V/nm in the film, in HSE06, which shifts its levels with depth."}, {"for": ["+1.5%: a dangling bond on Si, backed by three O, with Si"], "about": "Plane-wave PAW DFT, with waves that fade out about a cutoff of 510 eV and end at 561, the one k-point (¼, ¼, ¼) and 0.01 eV of Gaussian smearing. A learned potential proposed each route, and r²SCAN and HSE06 each relaxed its ends and its elastic band, unless a member's note says otherwise. The other hybrids are single points on HSE06's path, and the other functionals on r²SCAN's. Each member has its own lowest route, so the partner atoms can differ, as well as what the series changes. A route has a start and an end. Each is this route's own local minimum, with the reactants or the products side by side, and their lowest form can lie well under it. A site alone was relaxed once from the clean stack's structure, with no search for lower forms. Against 10 measured activation energies of H₂'s reaction with dangling bonds and of the H's loss, with zero-point terms, HSE06 was 0.35 eV off on average (16% of their size). That missed our marks, but beat predicting no change between like cases. The others' mean misses were: HISS 0.36 eV (17%), r²SCAN 0.39 eV (18%). At the Si and Ge of a channel, its barriers counted from H₂ in the gas were on average 0.33 eV too low (21%), and its energies to free an H atom 0.48 eV too high (18%). Some of the measured barriers count from H₂ dissolved in the oxide, which could move that first error by 0.1 eV (6%) either way. Those are all in Si, SiGe, SiC or SiO₂, and no other material's, passivant's or step's energy was checked. On SiO₂ on stretched Si(001): The disorder of so small a cell leaves a built-in field of about 0.5 V/nm in the film, in HSE06, which shifts its levels with depth."}], "members": [{"member": "-1.5%: a dangling bond on Si, backed by three O, with Si", "note": "In HSE06 the program warned that an end may lie above its minimum, which would make the barrier from it too low.", "HSE06": 0.29, "HISS": 0.22, "LC-ωPBE": 0.26, "r²SCAN": 0.43, "r²SCAN+rVV10": 0.41, "RPBE": 0.52}, {"member": "0%: a dangling bond on Si, backed by three O, with Si", "HSE06": 0.3, "HISS": 0.22, "LC-ωPBE": 0.26, "r²SCAN": 0.44, "r²SCAN+rVV10": 0.42, "RPBE": 0.52}, {"member": "+1.5%: a dangling bond on Si, backed by three O, with Si", "HSE06": 0.31, "HISS": 0.23, "LC-ωPBE": 0.27, "r²SCAN": 0.45, "r²SCAN+rVV10": 0.43, "RPBE": 0.52}], "agreement": {"margin": 0.05, "all methods": {"on_each_member's_sign": {"agree": 3, "disagree": 0}, "on_each_pair's_order": {"agree": 0, "disagree": 0, "too_close_to_tell": 3}}, "HISS against HSE06": {"on_each_member's_sign": {"agree": 3, "disagree": 0}, "on_each_pair's_order": {"agree": 0, "disagree": 0, "too_close_to_tell": 3}, "mean_difference": -0.0767, "mean_absolute_difference_as_percent_of_the_mean_size": 25.6, "mean_absolute_difference_in_changes_between_members_as_percent_of_their_mean_size": null}, "LC-ωPBE against HSE06": {"on_each_member's_sign": {"agree": 3, "disagree": 0}, "on_each_pair's_order": {"agree": 0, "disagree": 0, "too_close_to_tell": 3}, "mean_difference": -0.0367, "mean_absolute_difference_as_percent_of_the_mean_size": 12.2, "mean_absolute_difference_in_changes_between_members_as_percent_of_their_mean_size": null}, "r²SCAN against HSE06": {"on_each_member's_sign": {"agree": 3, "disagree": 0}, "on_each_pair's_order": {"agree": 0, "disagree": 0, "too_close_to_tell": 3}, "mean_difference": 0.14, "mean_absolute_difference_as_percent_of_the_mean_size": 46.7, "mean_absolute_difference_in_changes_between_members_as_percent_of_their_mean_size": null}, "r²SCAN+rVV10 against HSE06": {"on_each_member's_sign": {"agree": 3, "disagree": 0}, "on_each_pair's_order": {"agree": 0, "disagree": 0, "too_close_to_tell": 3}, "mean_difference": 0.12, "mean_absolute_difference_as_percent_of_the_mean_size": 40.0, "mean_absolute_difference_in_changes_between_members_as_percent_of_their_mean_size": null}, "RPBE against HSE06": {"on_each_member's_sign": {"agree": 3, "disagree": 0}, "on_each_pair's_order": {"agree": 0, "disagree": 0, "too_close_to_tell": 3}, "mean_difference": 0.22, "mean_absolute_difference_as_percent_of_the_mean_size": 73.3, "mean_absolute_difference_in_changes_between_members_as_percent_of_their_mean_size": null}}}]}